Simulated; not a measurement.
{"title": "A matched pair for the selective deposition of Mo: Mo(CO)₆, with HCOOH as the inhibitor, on TiN(100) and on Al₂O₃", "precursor": "Mo(CO)₆ [hexacarbonylmolybdenum]", "inhibitor": "HCOOH [formic acid]", "co-reactant": "H₂ [hydrogen]", "series": ["Selective deposition: Mo(CO)₆ [hexacarbonylmolybdenum], after each inhibitor, on two surfaces. The first is bare TiN(100), and the second is amorphous Al₂O₃ with 7.2 OH per nm²"], "method": "Plane-wave PAW DFT, on periodic slabs. Learned potentials quenched any glass and proposed the poses and paths, and r²SCAN+rVV10 refined the lowest, so it gives the structures, bond lengths and charges. The other functionals' energies are single points on those structures, with hybrids only where the slab has a gap. A lower pose or path may exist, and only a few sorts of first reaction were searched. On a layer those were up to three sorts at what is left of the surface, and one attack on the inhibitor.", "known_errors": "Such calculations failed our test of whether they predict a measured selectivity. A kinetic rule, which we fixed beforehand, turned their energies into a call of growth on one surface, on the other, or with no selectivity. It was right for 22 of 50 published cases (44%), where always saying “no selectivity” is right for 25. Of the 25 selective cases it got 6 and had 3 backwards, and it called 9 of the other 25 selective. Where all the functionals agreed it was right for 19 of 38. On 24 further cases it got 11, as does that same guess. This tests the slabs, the energies and that rule together, and says nothing of any one energy's accuracy. The simpler comparisons of rates that are given here weren't tested themselves, and neither they nor the methods' agreement should be read as a forecast of whether or where a film grows. Each surface is one small, ideal patch, which is taken to stay as it is. A rate is that of the most reactive site that was found, however scarce, so a face with few such sites can seem as reactive as one with many. Steps, grain boundaries, dirt, later reactions, the precursor's decomposition in the gas and the growth of nuclei are left out, so a ratio of first steps' rates isn't a film's selectivity. This method's transition states missed our check against measurements: r²SCAN+rVV10 put 18 of 19, mostly of small molecules on silicon and metals, lower against the gas than experiments do, and was off by 0.38 eV on average (76% of their mean size, or 3.7 decades in a rate at 250 °C), and rev-vdW-DF2 by 0.30 eV (59%). A second check judged r²SCAN+rVV10's mean errors by pass marks that we fixed beforehand. Its measurements are mostly of small molecules, and its desorptions mostly of weakly bound ones, near 200 K. The 55 free-energy barriers to desorption from metals were 22% off, mostly too high, which passes, but is no better than guessing one value for all (rev-vdW-DF2 was 30% off, mostly too low, and misses). Without Au and Ag r²SCAN+rVV10's error is 32%, which would miss. The 31 on bare oxides and graphite were 18% off, which passes (rev-vdW-DF2 was 29% off, and misses). The 20 prefactors of desorption were 1.5 decades off, mostly too high, which only just passes, but is no better than guessing one value for all. The 16 free-energy barriers to a first reaction on metals were 26% off, mostly too low, which misses (rev-vdW-DF2 was 26% off, mostly too low, and misses). The 14 free-energy barriers to a layer's decomposition on metals were 51% off, mostly too high, which misses, and is no better than guessing one value for all (rev-vdW-DF2 was 50% off, and misses). The worst was four times too high, in a perfect layer that left its fragments no free site, and 3 more layers gave no value. The 10 chances that a precursor reacts at a collision were 4.2 decades off, too high in 8, which misses, and is no better than guessing one value for all (rev-vdW-DF2 was 4.0 decades off, too high in 8, and misses). About half of those references are our estimates from the dose that saturates a face, whereas the calculation is for its best site. The 12 chances that H₂ or CH₄ reacts at a collision with a metal were 1.6 decades off, too high in 12, which passes (rev-vdW-DF2 was 1.0 decades off, too high in 10, and passes). The 43 full layers' densities were 27% off, which misses. On metals the outcome was right for 42 of 43 molecules that react on heating, and 18 of 27 that leave whole, which misses. Another 5 of its slowest cases hadn't ended. No rate was checked for a precursor of Mo, Ru or Hf, on a native oxide, or for any precursor on a layer. The Al₂O₃ slab isn't in its lowest form. The values here count from the slab as it was prepared, unless they say otherwise.", "definitions": "Energies are electronic ones, in eV, with no zero-point term. A binding energy, a top and a reaction energy count from the surface and the molecule apart, and are negative where they lie lower. A reaction's top is its highest saddle, or what stands in for one, and its products may lie higher still. Its barrier is that top above the whole molecule's bound state, as it's given. No barrier was searched between that state and the gas or a path's start, so the desorption barrier is taken as the binding's size. A reaction's values are those of the site where its path was followed, and its product may lie lower at another. A table of the fastest reaction's rates takes each method's own fastest at each temperature. But on a layer each reaction's way in from the gas was followed too, and gives the top where it's the harder step. A layer's loss counts from the intact layer, with any co-reactant apart. It's that of one of the better-held molecules, so a weaker one may go sooner, and the last ones later. A method that has no value for it is given r²SCAN+rVV10's in the fates. Those and the uptakes are a freshly dosed layer's, before any co-reactant. A star marks what is bound to the surface, and ·H a molecule or ligand that has taken up a hydrogen.", "rates": {"about": "Rates are by transition-state theory, from each named method's energies on r²SCAN+rVV10's structures, with a value for each temperature. The spread is the range of the methods' logarithms. rev-vdW-DF2 and optB88-vdW are close kin, so their agreement shows little. Gases are ideal, with their translation, rigid rotation, symmetry number and spin. Calculated vibrations are r²SCAN+rVV10's harmonic ones, of the whole molecule and of the surface's light atoms that it engages. A small imaginary one counts as real, and any under 50 cm⁻¹ is raised to that. Estimated vibrations come from a rule of ours, which turns a gas's rigid motions into soft vibrations and is fitted to calculated ones, so their prefactors are only typical ones. On 919 calculated states, most of them outside that fit, it misses the free energy's thermal part by 12% on average (about 13-fold in a rate at 280 °C), and by far more with bulky ligands, so it's shifted to match a like calculated state where there is one. For a bulky precursor that is bonded or reacting on an insulator's layer, that shift instead comes from fits of ours to how tightly its structure is held, made on about 4,000 calculated states. With each face left out in turn, they miss those states' thermal part by 5% on average (about threefold in a rate at 250 °C). They're less sure in the most crowded states, and at a top that is no saddle. On a conductor's layer the same fits are used, and are less sure, since they were made on insulators. They're corrected there by half of their mean miss on the clean face, for that precursor or else for others. Every site is taken to cover 0.2 nm², to match the calculated one, to ignore its neighbours and to trap each molecule that strikes it while it's empty. Desorption follows from that by detailed balance. “At once” marks a constant over kT/h, about 10¹³ s⁻¹, where this theory fails and no spread is given. A reaction's rate is how fast an unreacted site is converted for good, if that were its only reaction. A product can fall back until its by-product leaves, or until a further step uses it up, which is assumed to take a second. Only the time that a site spends unreacted is counted, so a rate can exceed that step's. A reaction with no barrier, whose product lies below the bound molecule, is taken straight from the gas, with no wait as that molecule, so its rate is an upper limit. A layer's group that leaves as a molecule counts as lost only once it's in the gas. An H atom that splits off an arriving molecule on a metal is assumed not to return. The rate includes the wait for a molecule, so it can't exceed the collisions, and methods that all reach that limit may still differ on the barrier. Tunnelling, other conformers and a weakly bound molecule's free gliding are left out, so the spread isn't the whole error. These are single steps on an ideal face, and not rates of growth.", "celsius": [150, 250, 350], "pressures_Pa": {"precursor": 10, "inhibitor": 100, "co-reactant": 100}}, "surfaces": {"TiN(100)": {"is": "bare TiN(100)", "work_function_eV": {"r²SCAN+rVV10": 2.79}}, "Al₂O₃": {"is": "amorphous Al₂O₃ with 7.2 OH per nm²", "note": "This is one patch of 1.1 nm² of one glass, whose sites differ from each other and from other patches'.", "slab's_band_edges_from_the_vacuum_eV": {"r²SCAN+rVV10": {"highest_filled": -6.72, "lowest_empty": -2.14}, "HSE06-D3(BJ)": {"highest_filled": -7.6, "lowest_empty": -1.92}}}}, "precursor_on_the_clean_surfaces": {"TiN(100)": {"whole_molecule": {"held_by": "2 bonds between its C and the face's Ti and 4 bonds between its O and the face's Ti", "shortest_distances_Å": {"its C to the face's Ti": 2.12, "its O to the face's Ti": 2.11}, "its_most_stretched_bond": "Mo–C, by 9%", "bader_charge_of_the_bound_molecule_e": -1.31, "binding_energy_eV": {"r²SCAN+rVV10": -1.66, "rev-vdW-DF2": -1.1, "optB88-vdW": -1.33, "spread": "0.56 eV (34%)"}, "vibrations": "calculated", "desorption": {"log10_prefactor_per_second_at_250_C": 19.5, "log10_rate_constant_per_second": {"r²SCAN+rVV10": [0.3, 4.0, 6.5], "rev-vdW-DF2": [7.0, 9.4, 11.0], "optB88-vdW": [4.2, 7.2, 9.1], "spread": [6.7, 5.4, 4.5]}}}, "fastest_reaction_by_r²SCAN+rVV10_at_250_C": {"equation": "Mo(CO)₆ → Mo(CO)₅* + CO* (one of its paths)", "doubts": ["Some of these results are doubtful; see the notes after them."], "sort": "scission of its Mo–CO bond", "lengths_at_its_top_Å": {"Mo–C, parting": 2.5}, "bader_charge_of_the_gas's_atoms_at_its_end_e": -1.59, "reaction_energy_eV": {"r²SCAN+rVV10": -2.49, "rev-vdW-DF2": -1.81, "optB88-vdW": -2.11, "spread": "0.68 eV (27%)"}, "vibrations": "calculated", "log10_prefactor_per_second_at_250_C": 13.7, "notes_on_the_results": {"doubts": ["Its saddle is DFT's version of a proposed path's top, and wasn't joined to the reactants and the product, so a higher one may lie on the way.", "Its reaction energy is that of a lower form of the product, to which no way was calculated."]}}, "other_reactions": [{"equation": "Mo(CO)₆ → MoC₆O₆*, with new covalent bonds", "no_result": "DFT followed it, but its top, its product or its rate was unsound, so its values are left out. As calculated it wasn't clearly faster than those that are given, though it might be."}, {"equation": "Mo(CO)₆ → Mo(CO)₅* + CO* (one of its paths)", "doubts": ["Some of these results are doubtful; see the notes after them."], "r²SCAN+rVV10": {"reaction_energy_eV": -2.49}, "notes_on_the_results": {"doubts": ["Its saddle is very loose, or another motion's.", "Its reaction energy is that of a lower form of the product, to which no way was calculated."]}}]}, "Al₂O₃": "It isn't given here."}, "inhibitor_on_the_clean_surfaces": {"TiN(100)": {"whole_molecule": {"held_by": "1 bond between its O and the face's Ti and 1 hydrogen bond between its H and the face's N", "shortest_distances_Å": {"its O to the face's Ti": 2.18, "its H to the face's N": 1.5}, "its_most_stretched_bond": "O–H, by 12%", "bader_charge_of_the_bound_molecule_e": -0.13, "binding_energy_eV": {"r²SCAN+rVV10": -1.17, "rev-vdW-DF2": -1.0, "optB88-vdW": -1.07, "spread": "0.17 eV (15%)"}, "vibrations": "calculated", "desorption": {"log10_prefactor_per_second_at_250_C": 17.1, "log10_rate_constant_per_second": {"r²SCAN+rVV10": [3.4, 6.1, 7.8], "rev-vdW-DF2": [5.4, 7.7, 9.2], "optB88-vdW": [7.1, 8.7]}}}, "fastest_reaction_by_r²SCAN+rVV10_at_250_C": {"equation": "HCOOH → O₂CH* + H*, by O–H scission, with the H going to the face's N", "sort": "scission of its O–H bond at the face's N", "lengths_at_its_top_Å": {"O–H, parting": 1.12, "H–N, forming": 1.43}, "bader_charge_of_the_gas's_atoms_at_its_end_e": -0.42, "reaction_energy_eV": {"r²SCAN+rVV10": -1.89, "rev-vdW-DF2": -1.58, "optB88-vdW": -1.7, "spread": "0.31 eV (16%)"}, "vibrations": "calculated", "log10_prefactor_per_second_at_250_C": 12.7}, "other_reactions": [{"equation": "HCOOH → CHO₂* + H*, by C–H scission, on the face's metal atoms", "doubts": ["Some of these results are doubtful; see the notes after them."], "r²SCAN+rVV10": {"reaction_energy_eV": -0.68}, "notes_on_the_results": {"doubts": ["Its top has no imaginary vibration among the atoms that were moved, so it's very flat, or needs more of the face to move.", "Its reaction energy is that of a lower form of the product, to which no way was calculated."]}}]}, "Al₂O₃": {"cell": "1.11 nm², 111 atoms before the gas, 1×1 k-points and 540 eV", "doubts": ["Some of these results are doubtful; see the notes after them."], "whole_molecule": {"held_by": "1 hydrogen bond between its H and the face's O and 1 hydrogen bond between its O and the face's H", "shortest_distances_Å": {"its H to the face's O": 1.36, "its O to the face's H": 1.62}, "its_most_stretched_bond": "O–H, by 12%", "bader_charge_of_the_bound_molecule_e": -0.06, "binding_energy_eV": {"r²SCAN+rVV10": -1.32, "rev-vdW-DF2": -1.15, "optB88-vdW": -1.24, "HSE06-D3(BJ)": -1.27, "ωB97M-V": -1.23, "spread": "0.17 eV (13%)"}, "vibrations": "calculated", "desorption": {"log10_prefactor_per_second_at_250_C": 17.6, "log10_rate_constant_per_second": {"r²SCAN+rVV10": [2.6, 5.5, 7.4], "rev-vdW-DF2": [4.6, 7.1, 8.8], "optB88-vdW": [3.5, 6.2, 8.0], "HSE06-D3(BJ)": [3.2, 6.0, 7.8], "ωB97M-V": [3.7, 6.3, 8.1], "spread": [2.0, 1.6, 1.4]}}}, "fastest_reaction_by_r²SCAN+rVV10_at_250_C": {"equation": "OH* + HCOOH → O₂CH* + H₂O", "sort": "condensation of its O–H with the face's O–H group", "lengths_at_its_top_Å": {"O–H, parting": 1.85, "H–O, forming": 0.98, "Al–O, forming": 2.47}, "reaction_energy_with_the_by_product_in_the_gas_eV": {"r²SCAN+rVV10": -0.17, "rev-vdW-DF2": -0.03, "optB88-vdW": -0.09, "HSE06-D3(BJ)": -0.13, "ωB97M-V": -0.17, "spread": "0.14 eV (82%)"}, "the_same_with_the_product_settled_to_a_lower_form_which_the_rates_do_not_use_eV": {"r²SCAN+rVV10": -0.77, "rev-vdW-DF2": -0.61, "optB88-vdW": -0.68, "HSE06-D3(BJ)": -0.71, "ωB97M-V": -0.83, "spread": "0.22 eV (29%)"}, "desorption_barrier_of_the_by_product_eV": {"r²SCAN+rVV10": 1.17, "rev-vdW-DF2": 1.08, "optB88-vdW": 1.13, "HSE06-D3(BJ)": 1.04, "ωB97M-V": 1.12, "spread": "0.13 eV (11%)"}, "vibrations": "calculated", "log10_prefactor_per_second_at_250_C": 12.1}, "other_reactions": [{"equation": "HCOOH → CHO₂* + H*", "r²SCAN+rVV10": {"reaction_energy_eV": -1.43}, "notes_on_the_results": {"doubts": ["No barrier was found.", "At 250 °C its product mostly falls back."]}}, {"equation": "HCOOH → O₂CH* + H*, by O–H scission", "doubts": ["Some of these results are doubtful; see the notes after them."], "r²SCAN+rVV10": {"reaction_energy_eV": -1.5}, "notes_on_the_results": {"doubts": ["At 250 °C its product mostly falls back.", "Its reaction energy is that of a lower form of the product, to which no way was calculated."]}}], "notes_on_the_results": {"doubts": ["One of the face's protons moved to, or well towards, another atom under the bound molecule. The binding includes that, and no barrier to it was searched for."]}}}, "inhibitor_layers": {"TiN(100)": {"form": "a layer of CHO₂ from HCOOH, held by O–Ti bonds (HCOOH → CHO₂* + ½ H₂)", "doubts": ["Some of these results are doubtful; see the notes after them."], "molecules_in_the_cell": 10, "molecules_per_nm2": 5.6, "height_Å": 3.7, "bonds_to_the_face": {"O–Ti": {"for_each_molecule": 2.0, "mean_Å": 2.06}}, "share_of_the_face_hidden_from_above": 0.81, "widest_opening_from_above_Å": 1.7, "widest_opening_with_one_missing_Å": 2.9, "energy_of_adding_the_first_eV": {"r²SCAN+rVV10": -2.55, "rev-vdW-DF2": -2.24, "optB88-vdW": -2.39, "spread": "0.31 eV (12%)"}, "loss_by_heat": {"equation": "CHO₂* → H* + CO₂", "doubts": ["Some of these results are doubtful; see the notes after them."], "note": "In r²SCAN+rVV10 its top is crossed far faster than this, and the rate is set by the escape of what leaves.", "reaction_energy_with_the_by_product_adsorbed_eV": {"r²SCAN+rVV10": 2.14, "rev-vdW-DF2": 2.05, "optB88-vdW": 2.04, "spread": "0.10 eV (5%)"}, "reaction_energy_with_the_by_product_in_the_gas_eV": {"r²SCAN+rVV10": 2.91, "rev-vdW-DF2": 2.7, "optB88-vdW": 2.79, "spread": "0.21 eV (7%)"}, "vibrations": "calculated", "log10_rate_per_molecule_per_second": {"r²SCAN+rVV10": [-15.4, -9.2, -5.0], "rev-vdW-DF2": [-12.8, -7.1, -3.2], "optB88-vdW": [-13.9, -8.0, -4.0], "spread": [2.6, 2.1, 1.8]}, "notes_on_the_results": {"doubts": ["A stretch of its way has no located saddle, and a higher one may lie there."]}}, "loss_by_H₂": {"equation": "CHO₂* + H₂ → HCOOH + H*", "doubts": ["Some of these results are doubtful; see the notes after them."], "note": "In r²SCAN+rVV10 its top is crossed far faster than this, and the rate is set by the escape of what leaves.", "reaction_energy_with_the_by_product_adsorbed_eV": {"r²SCAN+rVV10": 1.64, "rev-vdW-DF2": 1.64, "optB88-vdW": 1.67, "spread": "0.03 eV (2%)"}, "reaction_energy_with_the_by_product_in_the_gas_eV": {"r²SCAN+rVV10": 2.87, "rev-vdW-DF2": 2.7, "optB88-vdW": 2.84, "spread": "0.17 eV (6%)"}, "vibrations": "calculated", "log10_rate_per_molecule_per_second": {"r²SCAN+rVV10": [-25.9, -19.3, -14.8], "rev-vdW-DF2": [-23.9, -17.7, -13.5], "optB88-vdW": [-25.6, -19.0, -14.6], "spread": [2.0, 1.6, 1.3]}, "notes_on_the_results": {"doubts": ["A stretch of its way has no located saddle, and a higher one may lie there."]}}, "notes_on_the_results": {"doubts": ["The program warned of the cell with 1 molecule (density in vacuum).", "The program warned of the cell with 2 molecules (density in vacuum).", "The program warned of the cell with 3 molecules (density in vacuum).", "The program warned of the cell with 4 molecules (density in vacuum).", "The program warned of the cell with 6 molecules (density in vacuum).", "The program warned of the cell with 7 molecules (density in vacuum).", "The program warned of the cell with 8 molecules (density in vacuum).", "The program warned of the cell with 9 molecules (density in vacuum).", "The program warned of the cell with 10 molecules (density in vacuum).", "The program warned of the cell with 11 molecules (density in vacuum).", "The program warned of the layer with a hole (density in vacuum)."]}}, "Al₂O₃": {"form": "a layer of CHO₂ from HCOOH, held by O–Al bonds, in place of some of the face's OH (HCOOH + OH* → CHO₂* + H₂O)", "doubts": ["Some of these results are doubtful; see the notes after them."], "molecules_in_the_cell": 5, "molecules_per_nm2": 4.5, "height_Å": 1.5, "bonds_to_the_face": {"O–Al": {"for_each_molecule": 1.8, "mean_Å": 1.92}, "C–Al": {"for_each_molecule": 0.2, "mean_Å": 2.37}}, "hydrogen_bonds": {"the face's O–H to its O": {"for_each_molecule": 0.4, "mean_Å": 1.83}}, "share_of_the_face_hidden_from_above": 0.6, "widest_opening_from_above_Å": 4.2, "face's_protons_left_in_the_cell": {"O–H": 3}, "energy_of_adding_the_first_eV": {"r²SCAN+rVV10": -0.77, "rev-vdW-DF2": -0.61, "optB88-vdW": -0.68, "HSE06-D3(BJ)": -0.71, "ωB97M-V": -0.83, "spread": "0.22 eV (29%)"}, "loss_by_heat": {"equation": "CHO₂* + H* → HCOOH", "doubts": ["Some of these results are doubtful; see the notes after them."], "reaction_energy_with_the_by_product_in_the_gas_eV": {"r²SCAN+rVV10": 1.51, "rev-vdW-DF2": 1.29, "optB88-vdW": 1.38, "HSE06-D3(BJ)": 1.46, "ωB97M-V": 1.46, "spread": "0.22 eV (15%)"}, "vibrations": "calculated", "log10_rate_per_molecule_per_second": {"rev-vdW-DF2": [3.1, 5.4, 6.9], "optB88-vdW": [2.3, 5.0, 6.6], "HSE06-D3(BJ)": [1.3, 4.3, 6.0], "ωB97M-V": [1.2, 4.1, 5.8]}, "notes_on_the_results": {"doubts": ["The layer is crowded, in that its weakest molecule gains 0.6 eV less than a lone one in r²SCAN+rVV10. Any one molecule's loss can relieve that, so a fast loss may only thin the layer."]}}, "loss_by_H₂": {"equation": "CHO₂* + H₂ → HCOOH + H*", "doubts": ["Some of these results are doubtful; see the notes after them."], "note": "In r²SCAN+rVV10 its top is crossed far faster than this, and the rate is set by the escape of what leaves.", "reaction_energy_with_the_by_product_adsorbed_eV": {"rev-vdW-DF2": 1.2, "optB88-vdW": 1.21, "HSE06-D3(BJ)": 1.09, "ωB97M-V": 1.29}, "reaction_energy_with_the_by_product_in_the_gas_eV": {"rev-vdW-DF2": 2.13, "optB88-vdW": 2.25, "HSE06-D3(BJ)": 2.05, "ωB97M-V": 2.19}, "vibrations": "calculated", "log10_rate_per_molecule_per_second": {"rev-vdW-DF2": [-17.4, -12.4, -9.1], "optB88-vdW": [-18.8, -13.6, -10.0], "HSE06-D3(BJ)": [-16.4, -11.6, -8.4], "ωB97M-V": [-18.1, -13.0, -9.6]}, "notes_on_the_results": {"doubts": ["The layer is crowded, in that its weakest molecule gains 0.6 eV less than a lone one in r²SCAN+rVV10. Any one molecule's loss can relieve that, so a fast loss may only thin the layer."]}}, "notes_on_the_results": {"doubts": ["Its first molecule's energy is -0.77 eV in r²SCAN+rVV10, where the separate calculation of its reactions on the clean face gave -0.17, at another site or in another pose or cell."]}}}, "precursor_on_a_full_layer": {"TiN(100)": {"cell": "1.78 nm², with 200 atoms in the slab and its layer, 2×2 k-points and a cutoff of 540 eV", "not_searched": ["The clean face's reaction Mo(CO)₆ → MoC₆O₆*, with new covalent bonds wasn't searched here.", "The products of scission of its Mo–CO bond didn't keep their bonds as DFT relaxed them."], "whole_molecule": {"held_by": "no bond or hydrogen bond, going by distances", "shortest_distances_Å": {"its C to an inhibitor's H": 2.7}, "bader_charge_of_the_bound_molecule_e": -0.01, "binding_energy_eV": {"r²SCAN+rVV10": -0.36, "rev-vdW-DF2": -0.24, "optB88-vdW": -0.42, "spread": "0.18 eV (50%)"}, "vibrations": "estimated", "desorption": {"log10_rate_constant_per_second": {"r²SCAN+rVV10": ["at once", "at once", "at once"], "rev-vdW-DF2": ["at once", "at once", "at once"], "optB88-vdW": [12.7, "at once", "at once"]}}}}, "Al₂O₃": {"note": "These take the layer as given, though r²SCAN+rVV10 doesn't show it to stay at 150 or 250 or 350 °C.", "cell": "1.11 nm², with 121 atoms in the slab and its layer, 1×1 k-points and a cutoff of 540 eV", "whole_molecule": {"held_by": "no bond or hydrogen bond, going by distances", "shortest_distances_Å": {"its O to an inhibitor's C": 2.89}, "height_of_its_Mo_above_the_undisturbed_layer's_highest_heavy_atom_Å": 1.1, "bader_charge_of_the_bound_molecule_e": -0.02, "binding_energy_eV": {"r²SCAN+rVV10": -0.59, "rev-vdW-DF2": -0.42, "optB88-vdW": -0.75, "HSE06-D3(BJ)": -0.65, "ωB97M-V": -0.65, "spread": "0.33 eV (56%)"}, "vibrations": "estimated", "desorption": {"log10_prefactor_per_second_at_250_C": 16.4, "log10_rate_constant_per_second": {"r²SCAN+rVV10": [10.8, 11.9, 12.6], "rev-vdW-DF2": [12.7, "at once", "at once"], "optB88-vdW": [8.8, 10.3, 11.3], "HSE06-D3(BJ)": [10.0, 11.3, 12.1], "ωB97M-V": [10.0, 11.3, 12.1], "spread": [null, null]}}}, "fastest_reaction_by_r²SCAN+rVV10_at_250_C": {"equation": "[CHO₂]* + Mo(CO)₆ → [CHO₂]Mo(CO)₅* + CO, where the inhibitor's group is in square brackets", "sort": "an attack at a lone pair of the inhibitor's O", "lengths_at_its_top_Å": {"Mo–C, parting": 2.68, "Mo–O, forming": 2.62}, "reaction_energy_with_the_by_product_in_the_gas_eV": {"r²SCAN+rVV10": 0.3, "rev-vdW-DF2": 0.41, "optB88-vdW": 0.13, "HSE06-D3(BJ)": 0.2, "ωB97M-V": 0.13, "spread": "0.28 eV (93%)"}, "desorption_barrier_of_the_by_product_eV": {"r²SCAN+rVV10": 0.11, "rev-vdW-DF2": 0.09, "optB88-vdW": 0.14, "HSE06-D3(BJ)": 0.1, "ωB97M-V": 0.1, "spread": "0.05 eV (45%)"}, "vibrations": "calculated and estimated", "log10_prefactor_per_second_at_250_C": 12.7}}}, "precursor_on_a_layer_with_one_molecule_missing": {"TiN(100)": {"cell": "1.78 nm², with 196 atoms in the slab and its layer, 2×2 k-points and a cutoff of 540 eV", "not_searched": ["The clean face's reaction Mo(CO)₆ → MoC₆O₆*, with new covalent bonds wasn't searched here.", "The products of scission of its Mo–CO bond didn't keep their bonds as DFT relaxed them."], "whole_molecule": {"held_by": "bonding of its O to the face's Ti", "shortest_distances_Å": {"its O to the face's Ti": 2.24}, "height_of_its_Mo_above_the_undisturbed_layer's_highest_heavy_atom_Å": 2.6, "bader_charge_of_the_bound_molecule_e": -0.06, "binding_energy_eV": {"r²SCAN+rVV10": -0.93, "rev-vdW-DF2": -0.71, "optB88-vdW": -0.98, "spread": "0.27 eV (29%)"}, "vibrations": "estimated", "desorption": {"log10_prefactor_per_second_at_250_C": 17.3, "log10_rate_constant_per_second": {"r²SCAN+rVV10": [7.1, 9.1, 10.4], "rev-vdW-DF2": [9.8, 11.2, 12.2], "optB88-vdW": [6.6, 8.7, 10.0], "spread": [3.2, 2.5, 2.2]}}}}, "Al₂O₃": {"note": "These take the layer as given, though r²SCAN+rVV10 doesn't show it to stay at 150 or 250 or 350 °C.", "cell": "1.11 nm², with 119 atoms in the slab and its layer, 1×1 k-points and a cutoff of 540 eV", "whole_molecule": {"held_by": "no bond or hydrogen bond, going by distances", "shortest_distances_Å": {"its O to the face's Al": 2.7}, "height_of_its_Mo_above_the_undisturbed_layer's_highest_heavy_atom_Å": 1.0, "bader_charge_of_the_bound_molecule_e": -0.02, "binding_energy_eV": {"r²SCAN+rVV10": -0.68, "rev-vdW-DF2": -0.48, "optB88-vdW": -0.81, "HSE06-D3(BJ)": -0.74, "ωB97M-V": -0.75, "spread": "0.33 eV (49%)"}, "vibrations": "estimated", "desorption": {"log10_prefactor_per_second_at_250_C": 16.4, "log10_rate_constant_per_second": {"r²SCAN+rVV10": [9.6, 11.0, 11.8], "rev-vdW-DF2": [12.0, 12.8, "at once"], "optB88-vdW": [8.1, 9.7, 10.8], "HSE06-D3(BJ)": [8.9, 10.4, 11.3], "ωB97M-V": [8.9, 10.3, 11.3], "spread": [3.1, null]}}}, "fastest_reaction_by_r²SCAN+rVV10_at_250_C": {"equation": "[CHO₂]* + Mo(CO)₆ → [CHO₂]Mo(CO)₅* + CO, where the inhibitor's group is in square brackets", "doubts": ["Its by-product was started where a simple model of dispersion holds it well, so it may bind more strongly elsewhere on the surface.", "Some of these results are doubtful; see the notes after them."], "sort": "an attack at a lone pair of the inhibitor's O", "lengths_at_its_top_Å": {"Mo–C, parting": 2.62, "Mo–O, forming": 2.66}, "reaction_energy_with_the_by_product_in_the_gas_eV": {"r²SCAN+rVV10": 0.14, "rev-vdW-DF2": 0.31, "optB88-vdW": 0.05, "HSE06-D3(BJ)": 0.11, "ωB97M-V": 0.02, "spread": "0.29 eV (207%)"}, "desorption_barrier_of_the_by_product_eV": {"r²SCAN+rVV10": 0.21, "rev-vdW-DF2": 0.2, "optB88-vdW": 0.28, "HSE06-D3(BJ)": 0.24, "ωB97M-V": 0.22, "spread": "0.08 eV (38%)"}, "vibrations": "calculated and estimated", "log10_prefactor_per_second_at_250_C": 12.3, "notes_on_the_results": {"doubts": ["Its saddle wasn't followed down to the reactants and the products.", "Other bonds changed too, or an inhibitor was pushed up, and the energies include that."]}}, "other_reactions": [{"equation": "Mo(CO)₆ → Mo(CO)₅* + CO", "r²SCAN+rVV10": {"reaction_energy_with_the_by_product_in_the_gas_eV": 0.86}}]}}, "comparison": {"about": "These are calculated steps on ideal slabs, and no forecast of whether or where a film grows, even where the methods agree. A rule that we built on such steps called 22 of 50 published cases of selective deposition rightly (44%), where always saying “no selectivity” gets 25. What follows comes from the same states as the rates above. The precursor's uptake is how often an empty site gains it for at least a second. Where the bound molecule stays that long, every collision is assumed to count, less any that a calculated saddle before that state turns back. Otherwise it's the collisions times the chance of its likeliest reaction that leaves its central atom there. It has a range where a product can fall back or carry that atom off, or where the whole molecule, if it ignored its neighbours, would fill most sites but leaves within a second, as the further step that uses that state up takes a second or no time. Where r²SCAN+rVV10 has a by-product leave within that second, its calculated exit is the further step, and gives no range. By our own criterion the inhibitor stays where a lone molecule takes the layer's form within 100 s at 100 Pa, and then can't return to the gas within a second. A form that loses an H to a metal, or an acidic one to a bare metallic nitride's N or a metal's adsorbed O (whose hop to the metal is assumed), stays instead unless it's over 0.2 eV uphill in free energy, with that H adsorbed or gone as H₂ at 0.1 Pa, and always where we lack the H's energy. The layer is then taken to be complete, unless heat removes one of its molecules, or takes one over the top of a scission on a metal (other than a β hydrogen's), within a second, which may only thin it, and the precursor then has no rate. Nor has it where a form that wouldn't last crosses such a top, or loses one of two fragments other than H, sooner than it returns to the gas. Otherwise, where no form stays the surface is taken to be clean, though a few molecules may still break there, and where only another form does, whose layer wasn't calculated, the precursor has no rate. A layer is full by our own cut-off on what a further molecule gains, and a missing molecule's site is as it was before the inhibitor came. Further bonds, cross-links and reactions of a molecule's leftover ligands are left out, and only a few sorts of loss were searched. A form that has given off a by-product is assumed not to return, though on a hydroxylated oxide it might, by taking a neighbouring OH's proton.", "the_inhibitor's_fate": {"TiN(100)": {"r²SCAN+rVV10": ["stays", "stays", "stays"], "rev-vdW-DF2": ["stays", "stays", "stays"], "optB88-vdW": ["stays", "stays", "stays"]}, "Al₂O₃": {"r²SCAN+rVV10": ["thins or decomposes", "thins or decomposes", "thins or decomposes"], "rev-vdW-DF2": ["thins or decomposes", "thins or decomposes", "thins or decomposes"], "optB88-vdW": ["thins or decomposes", "thins or decomposes", "thins or decomposes"], "HSE06-D3(BJ)": ["thins or decomposes", "thins or decomposes", "thins or decomposes"]}}, "at_250_C": {}}}